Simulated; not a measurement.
{"formula": "ScFe3", "space_group": "R-3m", "property": "relaxed structure and formation energy", "method": {"name": "r²SCAN", "program": "dft", "known_error": "On magnetic metals in our tests, it missed measured formation enthalpies by 0.08 eV per atom and volumes by 2% on average. Its competing phases and elements may have used any of our builds. Put on one zero, their energies agreed within 0.13 meV per atom in nine of ten, but about one magnetic run in fifty ended in another state."}, "notes": ["A learned potential took the relaxation's first steps, and DFT finished it. No distortion of lower symmetry was looked for, except any that an order of spins or orbitals brings, so the crystal may be unstable against one.", "The hull is built from a list of measured and predicted phases of these elements, in the same method. Most of those were relaxed by a learned potential and then loosely by DFT, which in a few left the potential's cell as it was.", "In our tests the cohesive energies of 22 transition metals missed by 0.4 eV per atom on average, and a compound carries its elements' errors in proportion.", "The states at the Fermi level are averaged over about 0.1 eV.", "A label such as Sc1 counts that element's sites, in the structure's order.", "The formation energy is relative to hcp Sc (ferromagnetic in r²SCAN, unlike the real metal; the moments lower that metal by about 40 meV per Sc atom) and ferromagnetic bcc Fe.", "r²SCAN puts the magnetic metals Cr, Fe and Co too low in energy beside many of their compounds, so one that has been made can seem unstable, most of all where that element is among its competing phases. In our tests, the formation energies of CoSb, Co₂P, Zr₂Co, HfCo₂, FeGe, FeSi and Cr₃Si lay about 0.1 to 0.2 eV per atom above measured ones, but those of Pt's alloys with Cr or Fe (CrPt₃, FePt, FePt₃ and Fe₃Pt) lay about as far below.", "r²SCAN can give a metal moments that are too large, or that the real one lacks, and can choose the wrong order."], "caution": "Some of these results are doubtful; see the notes after them.", "structure": {"cell": {"a": 4.982, "c": 23.881}, "sites": [["Sc", "3a", 0, 0, 0], ["Sc", "6c", 0, 0, 0.1431], ["Fe", "3b", 0, 0, 0.5], ["Fe", "6c", 0, 0, 0.3329], ["Fe", "18h", 0.1664, 0.8336, 0.2508]], "relaxed_in": "r²SCAN", "before_relaxation": {"source": "a calculated one from the Alexandria database", "space_group": "R-3m", "cell": {"a": 4.891, "c": 23.688}, "sites": [["Sc", "3a", 0, 0, 0], ["Sc", "6c", 0, 0, 0.1424], ["Fe", "3b", 0, 0, 0.5], ["Fe", "6c", 0, 0, 0.3331], ["Fe", "18h", 0.1653, 0.8347, 0.2498]]}}, "values": {"formation_energy_eV_per_atom": -0.086, "energy_above_hull_meV_per_atom": 40, "cohesive_energy_eV_per_atom": 4.59, "band_gap_eV": 0.0, "states_at_fermi_level_per_eV_per_atom": 0.55, "unenhanced_sommerfeld_coefficient_mJ_per_K2_per_mol_of_atoms": 1.29, "density_g_per_cm3": 6.19, "volume_Å3_per_atom": 14.26, "magnetic_order": "ferrimagnetic", "kind_of_order_is_decided_in_this_method": true, "net_moment_μB_per_formula_unit": 6.25, "dimensions_of_bonding": 3, "is_polar": false, "nearest_neighbours_Å": {"Fe–Fe": 2.43, "Sc–Fe": 2.88}, "neighbours": {"Sc1": "18 Fe (6 at 2.88 and 12 at 3.18 Å) and 2 Sc at 3.42 Å", "Sc2": "12 Fe (6 at 2.88, 3 at 2.93 and 3 at 2.95 Å) and 4 Sc (3 at 3.09 and 1 at 3.42 Å)", "Fe1": "6 Fe at 2.47 Å and 6 Sc at 2.93 Å [icosahedron]", "Fe2": "9 Fe (3 at 2.43, 3 at 2.45 and 3 at 2.88 Å) and 3 Sc at 2.88 Å", "Fe3": "7 Fe at 2.43 to 2.50 Å and 5 Sc (2 at 2.88, 1 at 2.95 and 2 at 3.18 Å) [icosahedron]"}, "lowest_mixture_of_other_formulas": [{"formula": "Sc6Fe23", "space_group": "Fm-3m", "share_of_atoms": 0.659, "formation_energy_eV_per_atom": -0.105, "structure_is_by_analogy": true}, {"formula": "ScFe2", "space_group": "Fd-3m", "share_of_atoms": 0.341, "formation_energy_eV_per_atom": -0.164, "structure_is_from": "the Materials Project"}], "energy_above_that_mixture_meV_per_atom": 40}, "notes_on_the_results": {"notes": ["Another structure of this formula, one built by analogy with a form of YFe₃, in space group P6_3/mmc, lies 1 meV per atom above the crystal, which counts as a tie, and has nearly the same volume.", "The relaxed crystal is itself among the listed phases, one built by analogy with a form of YFe₃."]}, "run_times": {"relaxation_and_ground_state": ["The learned potential PET-OMat, first guess at the structure, which DFT may not use (12 atoms): 9 s on 4 vCPUs (AMD EPYC).", "r²SCAN single point, 2 runs (12 atoms, spin-polarised): 33 s (64 k-points) and 53 s (196 k-points, light settings) on 4 vCPUs (Intel Xeon).", "r²SCAN relaxation, 4 runs (spin-polarised): from 13 s (12 atoms, 500 k-points, 4 steps) to 60 s (24 atoms, 128 k-points, 5 steps) on 16 vCPUs, summing to 1.8 min.", "r²SCAN single point, 9 runs (12 atoms, light settings): from 14 s (196 k-points) to 37 s (196 k-points, spin-polarised) on 4 vCPUs (Intel Xeon), summing to 4.2 min.", "r²SCAN single point, 9 runs (spin-polarised): from 12 s (24 atoms, 98 k-points, light settings) to 48 s (12 atoms, 196 k-points, light settings) on 16 vCPUs, summing to 3.2 min.", "r²SCAN single point with band energies (12 atoms, 500 k-points, bands at 150 k-points, spin-polarised): 25 s on 16 vCPUs (AMD EPYC).", "Together these used 1.8 vCPU-hours."]}}